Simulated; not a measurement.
{"formula": "CuNbO3F", "space_group": "P-1", "property": "magnetic ground state among collinear orders", "method": {"name": "r²SCAN", "program": "dft", "known_error": "On insulators without a U in our tests, it told rightly whether a magnet has a net moment or is an antiferromagnet in 124 of 135, missed measured ordered moments by 0.4 μB on average, and gave an order to 9 of 22 that really have none."}, "notes": ["The moments are spins alone, and a site's is that within a sphere whose radius is about 0.4 of its atom's shortest bond.", "A label such as O1 counts that element's sites, in the structure's order."], "caution": "Some of these results are doubtful; see the notes after them.", "values": {"magnetic_order": "antiferromagnetic", "kind_of_order_is_decided_in_this_method": true, "net_moment_μB_per_formula_unit": 0.0, "site_moments_μB": {"Cu": [0.69, -0.69], "O1": [0.14, -0.14], "O2": [0.05, -0.05], "F": [0.05, -0.05]}, "list_of_orders": [{"order": "the ground state's order (spins opposed in none of the Cu–Cu pairs at 2.89 Å, none at 3.40 Å, none at 5.12 Å, all at 5.23 Å and none at 5.27 Å)", "energy_meV_per_magnetic_atom": -3.2}, {"order": "spins opposed in none of the Cu–Cu pairs at 2.89 Å, none at 3.40 Å, all at 5.12 Å, none at 5.23 Å and all at 5.27 Å", "energy_meV_per_magnetic_atom": -3.2}, {"order": "spins opposed in none of the Cu–Cu pairs at 2.89 Å, all at 3.40 Å, none at 5.12 Å, all at 5.23 Å and all at 5.27 Å", "energy_meV_per_magnetic_atom": -2.9}, {"order": "spins opposed in none of the Cu–Cu pairs at 2.89 Å, all at 3.40 Å, all at 5.12 Å, none at 5.23 Å and none at 5.27 Å", "energy_meV_per_magnetic_atom": -2.9}, {"order": "parallel spins", "energy_meV_per_magnetic_atom": 0}, {"order": "spins opposed in all of the Cu–Cu pairs at 2.89 Å, all at 3.40 Å, all at 5.12 Å, all at 5.23 Å and all at 5.27 Å", "energy_meV_per_magnetic_atom": 2.8}]}, "structure": {"cell": {"a": 3.779, "b": 6.622, "c": 6.593, "alpha": 66.78, "beta": 86.76, "gamma": 81.32}, "sites": [["Cu", "2i", 0.2133, 0.3551, 0.1914], ["Nb", "2i", 0.235, 0.164, 0.7798], ["O", "2i", 0.1759, 0.3954, 0.8879], ["O", "2i", 0.2212, 0.3078, 0.4893], ["O", "2i", 0.2517, 0.9179, 0.1457], ["F", "2i", 0.3332, 0.85, 0.7587]], "relaxed_in": "r²SCAN", "starting_structure": "a measured one from the Crystallography Open Database"}, "ground_state": {"method": "r²SCAN", "program": "dft", "energy_above_hull_meV_per_atom": 27}, "notes_on_the_results": {"notes": ["By their coarse meshes of k-points, the list's energies can be several meV off.", "Spins are parallel out to 5.12 Å, and opposed in all of the Cu–Cu pairs at 5.23 Å and in none at 5.27 Å. The spins form alternating (011) layers, 5.5 Å apart.", "This is the lowest state found from 17 collinear starts. The list's distances and energies, per Cu, are from rougher runs with fewer k-points, on the structure relaxed from parallel spins. With the full k-points, and relaxed only where that promised a gain, this state lies 3.2 meV per Cu below parallel spins. The list leaves out further states, from −0.9 up.", "Without a U, the gap in r²SCAN of a compound with moments on an open d shell can be several times too narrow."]}}